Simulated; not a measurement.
{"series": "Adatoms on two layers of pseudomorphic Ir on Ru(0001)", "what_changes": "the adatom", "about": "These values are gathered from the members' own records, and the series may have further members that aren't given here. A pair of members is compared in the methods that have both. The methods disagree on it if two put it in opposite orders, each by more than any stated margin, and it's otherwise too close to tell if one is within that margin. Signs are counted likewise. A percentage is null where the mean size is within the margin. Agreement between methods doesn't show that they're right.", "quantities": [{"quantity": "barrier for hopping, in the easiest direction, in eV", "methods_and_checks": ["Plane-wave PAW in the DFT code. Sites and paths were searched on a learned potential that was corrected to each member's first method, and were converged in every semilocal one, while any hybrid's values are single points. A barrier for hopping is the highest saddle on the lowest route that was found from the adatom's lowest site to a copy of it, less that site's energy. On flat faces, mostly of metals, r²SCAN+rVV10's barriers have a median error of 26% against 87 measurements, which misses our mark of 20%. No strained, capped, alloyed or partly covered metal was among them."], "members": [{"member": "Co", "note": "Its own record lists a doubt.", "r²SCAN+rVV10": 0.19, "PBEsol": 0.312, "RPBE": 0.241}, {"member": "Cu", "note": "Its own record lists a doubt.", "r²SCAN+rVV10": 0.16, "PBEsol": 0.157, "RPBE": 0.133}, {"member": "Mo", "note": "Its own record lists a doubt.", "r²SCAN+rVV10": 0.63, "PBEsol": 0.633, "RPBE": 0.605}, {"member": "Ru", "note": "Its own record lists a doubt.", "r²SCAN+rVV10": 0.304, "PBEsol": 0.43, "RPBE": 0.36}, {"member": "W", "note": "Its own record lists a doubt.", "r²SCAN+rVV10": 0.692, "PBEsol": 0.701, "RPBE": 0.671}, {"member": "Ir", "note": "Its own record lists a doubt.", "r²SCAN+rVV10": 0.409, "PBEsol": 0.457, "RPBE": 0.439}], "agreement": {"margin": 0.02, "all methods": {"on_each_member's_sign": {"agree": 6, "disagree": 0}, "on_each_pair's_order": {"agree": 15, "disagree": 0}}, "PBEsol against r²SCAN+rVV10": {"on_each_member's_sign": {"agree": 6, "disagree": 0}, "on_each_pair's_order": {"agree": 15, "disagree": 0}, "mean_difference": 0.0508, "mean_absolute_difference_as_percent_of_the_mean_size": 13.0, "mean_absolute_difference_in_changes_between_members_as_percent_of_their_mean_size": 25.5}, "RPBE against r²SCAN+rVV10": {"on_each_member's_sign": {"agree": 6, "disagree": 0}, "on_each_pair's_order": {"agree": 15, "disagree": 0}, "mean_difference": 0.0107, "mean_absolute_difference_as_percent_of_the_mean_size": 8.8, "mean_absolute_difference_in_changes_between_members_as_percent_of_their_mean_size": 17.0}}}, {"quantity": "adsorption energy, in eV", "methods_and_checks": ["Plane-wave PAW in the DFT code. Sites and paths were searched on a learned potential that was corrected to each member's first method, and were converged in every semilocal one, while any hybrid's values are single points. An adsorption energy is from the clean slab and the free atom, and is negative where the atom binds. Against 26 measured adsorption energies of metal atoms, nearly all on metals, r²SCAN+rVV10's median error is 26% (0.53 eV; always guessing the measured median gives 15%), and it binds too strongly in 21. That misses our mark of 10%."], "members": [{"member": "Co", "note": "Its own record lists a doubt.", "r²SCAN+rVV10": -4.273, "PBEsol": -4.855, "RPBE": -3.668}, {"member": "Cu", "note": "Its own record lists a doubt.", "r²SCAN+rVV10": -3.788, "PBEsol": -3.67, "RPBE": -2.858}, {"member": "Mo", "note": "Its own record lists a doubt.", "r²SCAN+rVV10": -5.348, "PBEsol": -6.26, "RPBE": -5.072}, {"member": "Ru", "note": "Its own record lists a doubt.", "r²SCAN+rVV10": -5.254, "PBEsol": -5.975, "RPBE": -4.636}, {"member": "W", "note": "Its own record lists a doubt.", "r²SCAN+rVV10": -7.163, "PBEsol": -7.819, "RPBE": -6.609}, {"member": "Ir", "note": "Its own record lists a doubt.", "r²SCAN+rVV10": -5.713, "PBEsol": -6.376, "RPBE": -5.03}], "agreement": {"margin": 0.02, "all methods": {"on_each_member's_sign": {"agree": 6, "disagree": 0}, "on_each_pair's_order": {"agree": 14, "disagree": 1}}, "PBEsol against r²SCAN+rVV10": {"on_each_member's_sign": {"agree": 6, "disagree": 0}, "on_each_pair's_order": {"agree": 15, "disagree": 0}, "mean_difference": -0.569, "mean_absolute_difference_as_percent_of_the_mean_size": 11.6, "mean_absolute_difference_in_changes_between_members_as_percent_of_their_mean_size": 26.2}, "RPBE against r²SCAN+rVV10": {"on_each_member's_sign": {"agree": 6, "disagree": 0}, "on_each_pair's_order": {"agree": 14, "disagree": 1}, "mean_difference": 0.611, "mean_absolute_difference_as_percent_of_the_mean_size": 11.6, "mean_absolute_difference_in_changes_between_members_as_percent_of_their_mean_size": 17.2}}}]}